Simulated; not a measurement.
{"series": "Capture at the levels of Ni_Si in SiGe, ordered as zinc blende (the real alloy is random)", "what_changes": "the charge", "about": "These values are gathered from the members' own records, and the series may have further members that aren't given here. A pair of members is compared in the methods that have both. The methods disagree on it if two put it in opposite orders, each by more than any stated margin, and it's otherwise too close to tell if one is within that margin. Signs are counted likewise. A percentage is null where the mean size is within the margin. Agreement between methods doesn't show that they're right.", "quantities": [{"quantity": "the level above the valence band, in eV", "methods_and_checks": ["DFT, in supercells of 120 to 224 sites, with the screened hybrid HSE06, r²SCAN with 1/ε∞ of exact exchange (DD-r²SCAN), the middle-range hybrid HISS and plain r²SCAN. Each has its own band edges and its own curves, along the line between the two charges' minima. A small v is a vacancy. HSE06's levels passed their lab check, missing 55 measured ones, mostly in Si, Ge and GaN, by 0.13 eV on average (10% of the gap), while HISS's and r²SCAN's failed it. HSE06's differences within a host missed by 0.14 eV, nearly their own mean size, its only three in oxides were about 0.4 eV too shallow, and no gate oxide or silicon nitride was checked."], "members": [{"member": "(+1/0)", "note": "Its own record has further notes."}, {"member": "(0/-1)", "note": "Its own record has further notes."}, {"member": "(-1/-2)", "note": "Its own record has further notes.", "HSE06": 0.67, "DD-r²SCAN": 0.69, "HISS": 0.73, "r²SCAN": 0.63}]}, {"quantity": "the mean of the two charges' relaxation energies, in eV", "methods_and_checks": ["DFT, in supercells of 120 to 224 sites, with the screened hybrid HSE06, r²SCAN with 1/ε∞ of exact exchange (DD-r²SCAN), the middle-range hybrid HISS and plain r²SCAN. Each has its own band edges and its own curves, along the line between the two charges' minima. A small v is a vacancy. These missed their lab check: 20 in HSE06, mostly in GaN, were too large by 0.17 eV on average (53% of their mean), as an offset and not a factor, though changes within a host were good to 28%."], "members": [{"member": "(+1/0)", "note": "Its own record has further notes. HSE06's rests on an extended curve.", "HSE06": 0.06, "HISS": 0.11, "r²SCAN": 0.03}, {"member": "(0/-1)", "note": "Its own record has further notes. DD-r²SCAN's, HISS's and r²SCAN's rest on an extended curve. In HISS Ni_Si(-1) changes its electronic state on the way to the conduction band, probably as its remaining hole hops to the carrier's atom.", "HSE06": 0.14, "DD-r²SCAN": 0.15, "r²SCAN": 0.14}, {"member": "(-1/-2)", "note": "Its own record has further notes.", "HSE06": 0.11, "DD-r²SCAN": 0.08}]}, {"quantity": "the classical barrier to capturing an electron, in eV, where the level is in the gap and the curves give one under 2.5", "methods_and_checks": ["DFT, in supercells of 120 to 224 sites, with the screened hybrid HSE06, r²SCAN with 1/ε∞ of exact exchange (DD-r²SCAN), the middle-range hybrid HISS and plain r²SCAN. Each has its own band edges and its own curves, along the line between the two charges' minima. A small v is a vacancy. These missed their lab check: half of 16 in HSE06 were 0.12 to 2.3 eV where the measured activation energy is under 0.09, so a high one doesn't show that the real capture is slow."], "members": [{"member": "(+1/0)", "note": "Its own record has further notes. HSE06's is over 2.5."}, {"member": "(0/-1)", "note": "Its own record has further notes. HSE06's is not found, as too few points count. DD-r²SCAN's and r²SCAN's rest on an extended curve.", "r²SCAN": 0.09}, {"member": "(-1/-2)", "note": "Its own record has further notes.", "r²SCAN": 0.01}]}, {"quantity": "the classical barrier to capturing a hole, in eV, where the level is in the gap and the curves give one under 2.5", "methods_and_checks": ["DFT, in supercells of 120 to 224 sites, with the screened hybrid HSE06, r²SCAN with 1/ε∞ of exact exchange (DD-r²SCAN), the middle-range hybrid HISS and plain r²SCAN. Each has its own band edges and its own curves, along the line between the two charges' minima. A small v is a vacancy. These missed their lab check: half of 16 in HSE06 were 0.12 to 2.3 eV where the measured activation energy is under 0.09, so a high one doesn't show that the real capture is slow."], "members": [{"member": "(+1/0)", "note": "Its own record has further notes. HSE06's and r²SCAN's rest on an extended curve.", "HSE06": 0.0, "HISS": 0.0, "r²SCAN": 0.01}, {"member": "(0/-1)", "note": "Its own record has further notes. HSE06's, DD-r²SCAN's, HISS's and r²SCAN's rest on an extended curve."}, {"member": "(-1/-2)", "note": "Its own record has further notes. HSE06's and HISS's rest on an extended curve."}]}]}